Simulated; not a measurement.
{"formula": "LaRh(BO3)2", "space_group": "R-3", "property": "electronic permittivity and Born charges", "method": {"name": "HSE06 perturbation theory, with the ions held, on the structure from r²SCAN", "program": "dft", "known_error": "In our tests of HSE06 on 19 crystals without moments, the electronic permittivity was typically 2% from the measured one, and at worst 35% too low."}, "notes": ["The indices and the reflectance, at normal incidence, hold well below the gap and above the vibrations, and the polarisability is by Clausius and Mossotti's relation. A single permittivity is a mean over directions, and the single index and the reflectance follow from the mean electronic permittivity. The principal indices are listed lowest first, and the birefringence is their spread.", "Tensors have x along a and y in the plane of a and b, and a Born tensor is that of the atom at its site's listed position, with a row for each direction of the field.", "The structure's stability wasn't tested in HSE06.", "The remaining notes are on the crystal's structure and ground state.", "In our tests on compounds of Rh, Ir, Pd, Pt or Au with oxygen or a halogen, the gap in r²SCAN was typically 30 to 50% narrower than HSE06's, which may itself be too wide."], "values": {"electronic_permittivity": 3.91, "refractive_index": 1.98, "principal_refractive_indices": [1.879, 2.023, 2.023], "birefringence": 0.145, "reflectance_below_the_gap": 0.108, "electronic_polarisability_Å3_per_formula_unit": 13.3, "electronic_permittivity_tensor": [[4.09, 0, 0], [0, 4.09, 0], [0, 0, 3.53]], "born_charges_e": [{"site": "La", "mean": 4.4, "tensor": [[4.08, -0.09, 0], [0.09, 4.08, 0], [0, 0, 5.04]]}, {"site": "Rh", "mean": 2.8, "tensor": [[2.96, 0.04, 0], [-0.04, 2.96, 0], [0, 0, 2.47]]}, {"site": "B", "mean": 2.32, "tensor": [[3.21, 0.43, 0], [-0.43, 3.21, 0], [0, 0, 0.53]]}, {"site": "O", "mean": -1.97, "tensor": [[-1.75, 0.14, 0.52], [0.41, -2.74, 0.43], [0.48, 0.31, -1.43]]}]}, "structure": {"cell": {"a": 4.892, "c": 16.406}, "sites": [["La", "3a", 0, 0, 0], ["Rh", "3b", 0, 0, 0.5], ["B", "6c", 0, 0, 0.2349], ["O", "18f", 0.0381, 0.2979, 0.2398]], "relaxed_in": "r²SCAN", "starting_structure": "a calculated one from the Alexandria database"}, "ground_state": {"method": "r²SCAN", "program": "dft", "energy_above_hull_meV_per_atom": 43, "magnetic_order": "none"}, "run_times": {"this_property": ["HSE06 single point (10 atoms, 50 k-points): 7 s on 16 vCPUs (Intel Xeon).", "HSE06 DFPT permittivity and Born charges with their ground state (10 atoms, 50 k-points, further k-points of its own for the field's response): 20 s on 16 vCPUs (Intel Xeon).", "Together these used 7.2 vCPU-minutes."]}}